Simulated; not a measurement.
{"material": "amorphous La₀.₈Sn₀.₂O₁.₆ on GaN", "family": "amorphous insulators on GaN and silicon carbide", "design": {"channel": "GaN", "host": "La", "guest": "Sn", "share": 0.2, "nitrogen": 0}, "what": "one periodic stack of amorphous La₀.₈Sn₀.₂O₁.₆ and GaN(0001), with two interfaces", "formula": "Ga120La32Sn8H18N120O73", "method": "Quenched from the melt with the learned potential PET-MAD, and partly relaxed in r²SCAN with the channel's inner planes held. The barriers use this stack's line-up, HSE06 edges for the channel, and dielectric-dependent PBE0 edges for the vibrating glass. The channel is two mirrored halves, whose backs are capped with hydrogen and face each other across a gap.", "check_against_measurements": {"summary": "Barriers for holes were compared with 18 photoemission values from three groups, mostly of simple oxides on GaN. A change of insulator within one group's values was 0.63 eV off, against 1.03 eV for predicting no change, but among the metal oxides alone it was hardly better than predicting no change. Barriers for electrons failed the same check (1.6 eV off, no better than no change), and oxynitrides, the interface's own dipole and the other properties are unchecked.", "properties": {"barrier for holes": {"bar": "missed, with an error in a change of 0.63 eV, where 0.5 was allowed and predicting no change gives 1.03", "least_change_taken_as_resolved": "0.65 eV"}}, "failed": {"barrier for electrons": "an error in a change of 1.63 eV, against a bar of 0.50 and 1.60 for predicting no change"}}, "known_limit": "Against 12 measured cases on GaN and SiC, ten of this method's conduction edges were within about 0.8 eV, as often high as low. MgO's was about 3 eV too low, and that of an oxide of Al and Ti 1.5 eV too high. So a change in the barrier for electrons between insulators was no better than predicting none.", "caveats": ["By our own rule, a cell is partly crystallised if its cations' strongest Bragg peak is over half a perfect crystal's. Glassy ones have 0.15 to 0.4 of it, and some lie between.", "The hybrid's gaps of these glasses can miss those of real films by about 2 eV either way. Silica's is 9.9 eV against a measured 8.9 (Afanas'ev and Stesmans, 2000), and MgO's barriers on GaN are 2.3 eV for holes and 0.1 for electrons, against a measured 1.2 and 2.8 (Supardan and colleagues, 2019)."], "against_photoemission": "This very pair wasn't compared. In the check's La₂O₃ on GaN, the barrier for holes is 0.97 eV below one group's measured value. This design may miss by another amount.", "quench_ps": 13.8, "partly_crystallised": false, "strongest_bragg_peak_of_the_cations": 0.365, "barriers_ev": {"electrons": 0.538, "holes": 1.215}, "r2scan_gap_at_one_k_point_ev": 2.359, "largest_force_left_ev_angstrom": 0.045, "structure_from_learned_potential": {"lattice_angstrom": [[9.567, 5.524, 0.0], [-9.567, 5.524, 0.0], [0.0, 0.0, 48.28]], "sites_fractional": [["Ga", 0.0153, 0.5004, 0.5761], ["Ga", 0.1748, 0.8343, 0.5798], ["Ga", 0.0004, 0.0027, 0.5861], ["Ga", 0.1619, 0.3474, 0.5786], ["Ga", 0.3136, 0.6484, 0.577], ["Ga", 0.3354, 0.1677, 0.5843], ["Ga", 0.4938, 0.4953, 0.5811], ["Ga", 0.663, 0.8246, 0.5839], ["Ga", 0.5033, 0.0022, 0.5818], ["Ga", 0.6728, 0.3383, 0.5838], ["Ga", 0.8466, 0.6717, 0.5811], ["Ga", 0.8341, 0.1643, 0.581], ["N", 0.1663, 0.6713, 0.5635], ["N", 0.3384, 0.0055, 0.5683], ["N", 0.1666, 0.174, 0.5715], ["N", 0.3362, 0.4978, 0.565], ["N", 0.4918, 0.8236, 0.5702], ["N", 0.5029, 0.3327, 0.5693], ["N", 0.669, 0.6614, 0.5696], ["N", 0.8296, 0.9926, 0.5696], ["N", 0.6689, 0.1693, 0.5688], ["N", 0.8421, 0.5007, 0.5687], ["N", 0.0089, 0.843, 0.5686], ["N", 0.9918, 0.3254, 0.5643], ["Ga", 0.1667, 0.668, 0.5245], ["Ga", 0.3345, 0.0015, 0.5278], ["Ga", 0.1665, 0.1666, 0.5289], ["Ga", 0.3343, 0.4994, 0.5255], ["Ga", 0.4999, 0.8328, 0.5281], ["Ga", 0.5003, 0.3326, 0.5283], ["Ga", 0.6668, 0.6662, 0.5282], ["Ga", 0.8335, 0.9987, 0.5285], ["Ga", 0.6675, 0.1678, 0.528], ["Ga", 0.8333, 0.4995, 0.5276], ["Ga", 0.0013, 0.8354, 0.528], ["Ga", 0.9986, 0.3315, 0.5252], ["N", 0.0, 0.5, 0.5141], ["N", 0.1667, 0.8333, 0.5141], ["N", 0.0, 0.0, 0.5141], ["N", 0.1667, 0.3333, 0.5141], ["N", 0.3333, 0.6667, 0.5141], ["N", 0.3333, 0.1667, 0.5141], ["N", 0.5, 0.5, 0.5141], ["N", 0.6667, 0.8333, 0.5141], ["N", 0.5, 0.0, 0.5141], ["N", 0.6667, 0.3333, 0.5141], ["N", 0.8333, 0.6667, 0.5141], ["N", 0.8333, 0.1667, 0.5141], ["Ga", 0.0, 0.5, 0.4736], ["Ga", 0.1667, 0.8333, 0.4736], ["Ga", 0.0, 0.0, 0.4736], ["Ga", 0.1667, 0.3333, 0.4736], ["Ga", 0.3333, 0.6667, 0.4736], ["Ga", 0.3333, 0.1667, 0.4736], ["Ga", 0.5, 0.5, 0.4736], ["Ga", 0.6667, 0.8333, 0.4736], ["Ga", 0.5, 0.0, 0.4736], ["Ga", 0.6667, 0.3333, 0.4736], ["Ga", 0.8333, 0.6667, 0.4736], ["Ga", 0.8333, 0.1667, 0.4736], ["N", 0.1667, 0.6667, 0.4603], ["N", 0.3333, 1.0, 0.4603], ["N", 0.1667, 0.1667, 0.4603], ["N", 0.3333, 0.5, 0.4603], ["N", 0.5, 0.8333, 0.4603], ["N", 0.5, 0.3333, 0.4603], ["N", 0.6667, 0.6667, 0.4603], ["N", 0.8333, 1.0, 0.4603], ["N", 0.6667, 0.1667, 0.4603], ["N", 0.8333, 0.5, 0.4603], ["N", 0.0, 0.8333, 0.4603], ["N", 1.0, 0.3333, 0.4603], ["Ga", 0.1667, 0.6667, 0.4198], ["Ga", 0.3333, 1.0, 0.4198], ["Ga", 0.1667, 0.1667, 0.4198], ["Ga", 0.3333, 0.5, 0.4198], ["Ga", 0.5, 0.8333, 0.4198], ["Ga", 0.5, 0.3333, 0.4198], ["Ga", 0.6667, 0.6667, 0.4198], ["Ga", 0.8333, 1.0, 0.4198], ["Ga", 0.6667, 0.1667, 0.4198], ["Ga", 0.8333, 0.5, 0.4198], ["Ga", 0.0, 0.8333, 0.4198], ["Ga", 1.0, 0.3333, 0.4198], ["N", 0.0, 0.5, 0.4065], ["N", 0.1667, 0.8333, 0.4065], ["N", 0.0, 0.0, 0.4065], ["N", 0.1667, 0.3333, 0.4065], ["N", 0.3333, 0.6667, 0.4065], ["N", 0.3333, 0.1667, 0.4065], ["N", 0.5, 0.5, 0.4065], ["N", 0.6667, 0.8333, 0.4065], ["N", 0.5, 0.0, 0.4065], ["N", 0.6667, 0.3333, 0.4065], ["N", 0.8333, 0.6667, 0.4065], ["N", 0.8333, 0.1667, 0.4065], ["Ga", 0.0, 0.5, 0.366], ["Ga", 0.1667, 0.8333, 0.366], ["Ga", 0.0, 0.0, 0.366], ["Ga", 0.1667, 0.3333, 0.366], ["Ga", 0.3333, 0.6667, 0.366], ["Ga", 0.3333, 0.1667, 0.366], ["Ga", 0.5, 0.5, 0.366], ["Ga", 0.6667, 0.8333, 0.366], ["Ga", 0.5, 0.0, 0.366], ["Ga", 0.6667, 0.3333, 0.366], ["Ga", 0.8333, 0.6667, 0.366], ["Ga", 0.8333, 0.1667, 0.366], ["N", 0.1667, 0.6667, 0.3527], ["N", 0.3333, 1.0, 0.3527], ["N", 0.1667, 0.1667, 0.3527], ["N", 0.3333, 0.5, 0.3527], ["N", 0.5, 0.8333, 0.3527], ["N", 0.5, 0.3333, 0.3527], ["N", 0.6667, 0.6667, 0.3527], ["N", 0.8333, 1.0, 0.3527], ["N", 0.6667, 0.1667, 0.3527], ["N", 0.8333, 0.5, 0.3527], ["N", 0.0, 0.8333, 0.3527], ["N", 1.0, 0.3333, 0.3527], ["H", 0.3333, 1.0, 0.3316], ["H", 0.1667, 0.1667, 0.3316], ["H", 0.3333, 0.5, 0.3316], ["H", 0.5, 0.8333, 0.3316], ["H", 0.6667, 0.6667, 0.3316], ["H", 0.6667, 0.1667, 0.3316], ["H", 0.8333, 0.5, 0.3316], ["H", 0.0, 0.8333, 0.3316], ["H", 1.0, 0.3333, 0.3316], ["Ga", 0.9988, 0.5057, 0.0002], ["Ga", 0.1674, 0.8336, 0.9974], ["Ga", 0.9953, 0.0011, 0.9994], ["Ga", 0.1722, 0.3321, 0.9996], ["Ga", 0.3251, 0.6579, 0.0001], ["Ga", 0.3313, 0.1643, 1.0], ["Ga", 0.5065, 0.5008, 0.9998], ["Ga", 0.6616, 0.834, 0.9977], ["Ga", 0.5006, 0.0004, 0.9986], ["Ga", 0.6606, 0.3254, 0.0013], ["Ga", 0.8336, 0.6712, 0.0105], ["Ga", 0.839, 0.173, 0.997], ["N", 0.1643, 0.6699, 0.0136], ["N", 0.333, 0.9982, 0.0126], ["N", 0.1633, 0.1628, 0.0135], ["N", 0.3384, 0.4987, 0.0134], ["N", 0.4941, 0.8294, 0.0123], ["N", 0.4971, 0.3301, 0.0138], ["N", 0.6663, 0.6719, 0.0143], ["N", 0.8293, 0.0012, 0.0119], ["N", 0.6692, 0.1636, 0.0132], ["N", 0.828, 0.499, 0.0143], ["N", 0.0031, 0.8372, 0.0135], ["N", 0.0047, 0.3388, 0.0123], ["Ga", 0.1668, 0.6678, 0.0536], ["Ga", 0.3339, 0.9997, 0.053], ["Ga", 0.1666, 0.1666, 0.0536], ["Ga", 0.3336, 0.4997, 0.0535], ["Ga", 0.499, 0.833, 0.0529], ["Ga", 0.4991, 0.3326, 0.0538], ["Ga", 0.6633, 0.6675, 0.0549], ["Ga", 0.8324, 0.0005, 0.0527], ["Ga", 0.6672, 0.165, 0.0534], ["Ga", 0.8329, 0.4972, 0.0551], ["Ga", 0.0045, 0.8375, 0.0546], ["Ga", 0.0006, 0.3333, 0.0529], ["N", 0.0, 0.5, 0.0671], ["N", 0.1667, 0.8333, 0.0671], ["N", 0.0, 0.0, 0.0671], ["N", 0.1667, 0.3333, 0.0671], ["N", 0.3333, 0.6667, 0.0671], ["N", 0.3333, 0.1667, 0.0671], ["N", 0.5, 0.5, 0.0671], ["N", 0.6667, 0.8333, 0.0671], ["N", 0.5, 0.0, 0.0671], ["N", 0.6667, 0.3333, 0.0671], ["N", 0.8333, 0.6667, 0.0671], ["N", 0.8333, 0.1667, 0.0671], ["Ga", 0.0, 0.5, 0.1076], ["Ga", 0.1667, 0.8333, 0.1076], ["Ga", 0.0, 0.0, 0.1076], ["Ga", 0.1667, 0.3333, 0.1076], ["Ga", 0.3333, 0.6667, 0.1076], ["Ga", 0.3333, 0.1667, 0.1076], ["Ga", 0.5, 0.5, 0.1076], ["Ga", 0.6667, 0.8333, 0.1076], ["Ga", 0.5, 0.0, 0.1076], ["Ga", 0.6667, 0.3333, 0.1076], ["Ga", 0.8333, 0.6667, 0.1076], ["Ga", 0.8333, 0.1667, 0.1076], ["N", 0.1667, 0.6667, 0.1208], ["N", 0.3333, 1.0, 0.1208], ["N", 0.1667, 0.1667, 0.1208], ["N", 0.3333, 0.5, 0.1208], ["N", 0.5, 0.8333, 0.1208], ["N", 0.5, 0.3333, 0.1208], ["N", 0.6667, 0.6667, 0.1208], ["N", 0.8333, 1.0, 0.1208], ["N", 0.6667, 0.1667, 0.1208], ["N", 0.8333, 0.5, 0.1208], ["N", 0.0, 0.8333, 0.1208], ["N", 1.0, 0.3333, 0.1208], ["Ga", 0.1667, 0.6667, 0.1614], ["Ga", 0.3333, 1.0, 0.1614], ["Ga", 0.1667, 0.1667, 0.1614], ["Ga", 0.3333, 0.5, 0.1614], ["Ga", 0.5, 0.8333, 0.1614], ["Ga", 0.5, 0.3333, 0.1614], ["Ga", 0.6667, 0.6667, 0.1614], ["Ga", 0.8333, 1.0, 0.1614], ["Ga", 0.6667, 0.1667, 0.1614], ["Ga", 0.8333, 0.5, 0.1614], ["Ga", 0.0, 0.8333, 0.1614], ["Ga", 1.0, 0.3333, 0.1614], ["N", 0.0, 0.5, 0.1746], ["N", 0.1667, 0.8333, 0.1746], ["N", 0.0, 0.0, 0.1746], ["N", 0.1667, 0.3333, 0.1746], ["N", 0.3333, 0.6667, 0.1746], ["N", 0.3333, 0.1667, 0.1746], ["N", 0.5, 0.5, 0.1746], ["N", 0.6667, 0.8333, 0.1746], ["N", 0.5, 0.0, 0.1746], ["N", 0.6667, 0.3333, 0.1746], ["N", 0.8333, 0.6667, 0.1746], ["N", 0.8333, 0.1667, 0.1746], ["Ga", 0.0, 0.5, 0.2152], ["Ga", 0.1667, 0.8333, 0.2152], ["Ga", 0.0, 0.0, 0.2152], ["Ga", 0.1667, 0.3333, 0.2152], ["Ga", 0.3333, 0.6667, 0.2152], ["Ga", 0.3333, 0.1667, 0.2152], ["Ga", 0.5, 0.5, 0.2152], ["Ga", 0.6667, 0.8333, 0.2152], ["Ga", 0.5, 0.0, 0.2152], ["Ga", 0.6667, 0.3333, 0.2152], ["Ga", 0.8333, 0.6667, 0.2152], ["Ga", 0.8333, 0.1667, 0.2152], ["N", 0.1667, 0.6667, 0.2284], ["N", 0.3333, 1.0, 0.2284], ["N", 0.1667, 0.1667, 0.2284], ["N", 0.3333, 0.5, 0.2284], ["N", 0.5, 0.8333, 0.2284], ["N", 0.5, 0.3333, 0.2284], ["N", 0.6667, 0.6667, 0.2284], ["N", 0.8333, 1.0, 0.2284], ["N", 0.6667, 0.1667, 0.2284], ["N", 0.8333, 0.5, 0.2284], ["N", 0.0, 0.8333, 0.2284], ["N", 1.0, 0.3333, 0.2284], ["H", 0.3333, 1.0, 0.2496], ["H", 0.1667, 0.1667, 0.2496], ["H", 0.3333, 0.5, 0.2496], ["H", 0.5, 0.8333, 0.2496], ["H", 0.6667, 0.6667, 0.2496], ["H", 0.6667, 0.1667, 0.2496], ["H", 0.8333, 0.5, 0.2496], ["H", 0.0, 0.8333, 0.2496], ["H", 1.0, 0.3333, 0.2496], ["O", 0.3839, 0.2207, 0.7941], ["O", 0.3778, 0.6824, 0.7233], ["O", 0.204, 0.7967, 0.6156], ["Sn", 0.7526, 0.7311, 0.8445], ["O", 0.1375, 0.7626, 0.7229], ["O", 0.7303, 0.6313, 0.9082], ["O", 0.5114, 0.0032, 0.9604], ["La", 0.6704, 0.5797, 0.6417], ["O", 0.5379, 0.925, 0.7873], ["O", 0.6736, 0.3231, 0.9638], ["O", 0.6429, 0.8169, 0.9601], ["O", 0.2992, 0.8699, 0.9046], ["La", 0.7678, 0.9479, 0.7757], ["O", 0.1816, 0.9409, 0.8567], ["O", 0.1217, 0.3313, 0.8491], ["O", 0.4698, 0.3489, 0.6713], ["O", 0.5617, 0.866, 0.6764], ["O", 0.1328, 0.4619, 0.7639], ["O", 0.0012, 0.9975, 0.6248], ["La", 0.6864, 0.4477, 0.8783], ["O", 0.1927, 0.3303, 0.9619], ["La", 0.3119, 0.563, 0.8598], ["La", 0.0676, 0.7375, 0.8923], ["O", 0.6486, 0.8068, 0.6222], ["O", 0.8523, 0.2069, 0.7709], ["La", 0.0514, 0.6637, 0.8203], ["La", 0.1643, 0.5007, 0.7087], ["O", 0.5161, 0.8526, 0.8522], ["O", 0.5461, 0.3066, 0.911], ["La", 0.9284, 0.3435, 0.8627], ["La", 0.759, 0.1751, 0.715], ["O", 0.4532, 0.0692, 0.8326], ["Sn", 0.2636, 0.0645, 0.8216], ["O", 0.6528, 0.42, 0.82], ["La", 0.0841, 0.4254, 0.9392], ["O", 0.7702, 0.2172, 0.6677], ["La", 0.807, 0.0106, 0.6489], ["O", 0.2829, 0.6836, 0.8162], ["La", 0.0767, 0.8349, 0.6461], ["O", 0.5313, 0.146, 0.7055], ["O", 0.9791, 0.5267, 0.9632], ["Sn", 0.4577, 0.3842, 0.8219], ["La", 0.6714, 0.2173, 0.8031], ["O", 0.1087, 0.5889, 0.862], ["La", 0.7197, 0.5819, 0.7719], ["O", 0.3438, 0.4602, 0.8061], ["La", 0.3862, 0.372, 0.9328], ["O", 0.983, 0.9821, 0.9613], ["O", 0.9352, 0.413, 0.8112], ["La", 0.9445, 0.4062, 0.6426], ["O", 0.3206, 0.1609, 0.9619], ["O", 0.7199, 0.3593, 0.7641], ["O", 0.7893, 0.1208, 0.8317], ["La", 0.7819, 0.5379, 0.9467], ["O", 0.7953, 0.7749, 0.8054], ["O", 0.3567, 0.2425, 0.8518], ["O", 0.3235, 0.9078, 0.6663], ["La", 0.4224, 0.7999, 0.9353], ["La", 0.4045, 0.0876, 0.8842], ["La", 0.0827, 0.2718, 0.7996], ["O", 0.6877, 0.9579, 0.7332], ["O", 0.6644, 0.1842, 0.8766], ["La", 0.686, 0.175, 0.932], ["O", 0.0152, 0.901, 0.91], ["O", 0.6886, 0.3635, 0.6224], ["O", 0.9641, 0.625, 0.7732], ["O", 0.2843, 0.5055, 0.9058], ["La", 0.0749, 0.1021, 0.8709], ["O", 0.0289, 0.0881, 0.76], ["Sn", 0.4189, 0.8846, 0.82], ["O", 0.5314, 0.0061, 0.6197], ["La", 0.093, 0.8844, 0.7567], ["O", 0.8047, 0.8973, 0.8671], ["O", 0.6385, 0.519, 0.7246], ["O", 0.875, 0.6806, 0.6187], ["O", 0.8678, 0.7844, 0.7422], ["Sn", 0.1551, 0.0079, 0.9415], ["La", 0.4542, 0.3011, 0.7187], ["Sn", 0.7021, 0.0176, 0.8683], ["O", 0.865, 0.2017, 0.9591], ["O", 0.2326, 0.8936, 0.7991], ["La", 0.6322, 0.7482, 0.7129], ["O", 0.0924, 0.0844, 0.82], ["La", 0.3771, 0.8981, 0.7097], ["O", 0.8849, 0.6647, 0.8542], ["Sn", 0.0881, 0.1399, 0.721], ["O", 0.5593, 0.5083, 0.9636], ["O", 0.5918, 0.6979, 0.7629], ["Sn", 0.9309, 0.4239, 0.7661], ["La", 0.414, 0.7917, 0.6393], ["O", 0.2403, 0.1459, 0.9085], ["O", 0.9858, 0.6062, 0.668], ["O", 0.4468, 0.486, 0.6189], ["La", 0.8892, 0.6215, 0.7086], ["O", 0.8849, 0.1937, 0.6176], ["O", 0.7874, 0.7274, 0.6781], ["La", 0.2765, 0.3164, 0.6466], ["O", 0.1554, 0.8425, 0.959], ["O", 0.9289, 0.4226, 0.723], ["La", 0.3729, 0.6421, 0.7729], ["O", 0.281, 0.6212, 0.9632], ["O", 0.9436, 0.1108, 0.6941], ["La", 0.7932, 0.8718, 0.9242], ["O", 0.9025, 0.1532, 0.8895], ["O", 0.557, 0.5669, 0.8504], ["O", 0.6313, 0.9433, 0.9073], ["O", 0.2443, 0.3345, 0.7151], ["O", 0.1531, 0.4308, 0.6639], ["O", 0.3379, 0.1655, 0.6227], ["La", 0.5292, 0.1691, 0.6514], ["O", 0.8795, 0.4649, 0.9048], ["O", 0.1574, 0.4963, 0.6035], ["O", 0.2142, 0.0593, 0.7198]]}, "structure_after_r2scan": {"lattice_angstrom": [[9.567, 5.524, 0.0], [-9.567, 5.524, 0.0], [0.0, 0.0, 48.28]], "sites_fractional": [["Ga", 0.0154, 0.5005, 0.5767], ["Ga", 0.1733, 0.8327, 0.5799], ["Ga", 0.001, 0.0018, 0.5859], ["Ga", 0.1611, 0.3468, 0.5788], ["Ga", 0.3157, 0.6492, 0.5767], ["Ga", 0.3361, 0.1686, 0.5844], ["Ga", 0.4977, 0.4978, 0.5817], ["Ga", 0.6636, 0.8265, 0.5837], ["Ga", 0.5026, 0.0017, 0.5817], ["Ga", 0.6739, 0.3374, 0.5839], ["Ga", 0.8448, 0.6727, 0.5804], ["Ga", 0.8351, 0.164, 0.5814], ["N", 0.167, 0.6702, 0.5636], ["N", 0.3374, 0.005, 0.5684], ["N", 0.1671, 0.174, 0.5713], ["N", 0.3371, 0.497, 0.5655], ["N", 0.4924, 0.8247, 0.5698], ["N", 0.5044, 0.3336, 0.5694], ["N", 0.6689, 0.6635, 0.569], ["N", 0.8312, 0.9935, 0.5694], ["N", 0.6695, 0.1684, 0.5688], ["N", 0.8424, 0.5014, 0.5688], ["N", 0.0093, 0.8428, 0.5682], ["N", 0.9918, 0.3257, 0.5644], ["Ga", 0.1665, 0.6679, 0.5247], ["Ga", 0.3343, 0.0015, 0.528], ["Ga", 0.1664, 0.1667, 0.529], ["Ga", 0.3345, 0.4992, 0.5258], ["Ga", 0.4999, 0.833, 0.5281], ["Ga", 0.5005, 0.3329, 0.5286], ["Ga", 0.6666, 0.6664, 0.5282], ["Ga", 0.8337, 0.9989, 0.5286], ["Ga", 0.6677, 0.1678, 0.5282], ["Ga", 0.8335, 0.4996, 0.5278], ["Ga", 0.0016, 0.8357, 0.5279], ["Ga", 0.9984, 0.3315, 0.5254], ["N", 0.0, 0.5, 0.5141], ["N", 0.1667, 0.8333, 0.5141], ["N", 0.0, 0.0, 0.5141], ["N", 0.1667, 0.3333, 0.5141], ["N", 0.3333, 0.6667, 0.5141], ["N", 0.3333, 0.1667, 0.5141], ["N", 0.5, 0.5, 0.5141], ["N", 0.6667, 0.8333, 0.5141], ["N", 0.5, 0.0, 0.5141], ["N", 0.6667, 0.3333, 0.5141], ["N", 0.8333, 0.6667, 0.5141], ["N", 0.8333, 0.1667, 0.5141], ["Ga", 0.0, 0.5, 0.4736], ["Ga", 0.1667, 0.8333, 0.4736], ["Ga", 0.0, 0.0, 0.4736], ["Ga", 0.1667, 0.3333, 0.4736], ["Ga", 0.3333, 0.6667, 0.4736], ["Ga", 0.3333, 0.1667, 0.4736], ["Ga", 0.5, 0.5, 0.4736], ["Ga", 0.6667, 0.8333, 0.4736], ["Ga", 0.5, 0.0, 0.4736], ["Ga", 0.6667, 0.3333, 0.4736], ["Ga", 0.8333, 0.6667, 0.4736], ["Ga", 0.8333, 0.1667, 0.4736], ["N", 0.1667, 0.6667, 0.4603], ["N", 0.3333, 1.0, 0.4603], ["N", 0.1667, 0.1667, 0.4603], ["N", 0.3333, 0.5, 0.4603], ["N", 0.5, 0.8333, 0.4603], ["N", 0.5, 0.3333, 0.4603], ["N", 0.6667, 0.6667, 0.4603], ["N", 0.8333, 1.0, 0.4603], ["N", 0.6667, 0.1667, 0.4603], ["N", 0.8333, 0.5, 0.4603], ["N", 0.0, 0.8333, 0.4603], ["N", 1.0, 0.3333, 0.4603], ["Ga", 0.1667, 0.6667, 0.4198], ["Ga", 0.3333, 1.0, 0.4198], ["Ga", 0.1667, 0.1667, 0.4198], ["Ga", 0.3333, 0.5, 0.4198], ["Ga", 0.5, 0.8333, 0.4198], ["Ga", 0.5, 0.3333, 0.4198], ["Ga", 0.6667, 0.6667, 0.4198], ["Ga", 0.8333, 1.0, 0.4198], ["Ga", 0.6667, 0.1667, 0.4198], ["Ga", 0.8333, 0.5, 0.4198], ["Ga", 0.0, 0.8333, 0.4198], ["Ga", 1.0, 0.3333, 0.4198], ["N", 0.0, 0.5, 0.4065], ["N", 0.1667, 0.8333, 0.4065], ["N", 0.0, 0.0, 0.4065], ["N", 0.1667, 0.3333, 0.4065], ["N", 0.3333, 0.6667, 0.4065], ["N", 0.3333, 0.1667, 0.4065], ["N", 0.5, 0.5, 0.4065], ["N", 0.6667, 0.8333, 0.4065], ["N", 0.5, 0.0, 0.4065], ["N", 0.6667, 0.3333, 0.4065], ["N", 0.8333, 0.6667, 0.4065], ["N", 0.8333, 0.1667, 0.4065], ["Ga", 0.0, 0.5, 0.366], ["Ga", 0.1667, 0.8333, 0.366], ["Ga", 0.0, 0.0, 0.366], ["Ga", 0.1667, 0.3333, 0.366], ["Ga", 0.3333, 0.6667, 0.366], ["Ga", 0.3333, 0.1667, 0.366], ["Ga", 0.5, 0.5, 0.366], ["Ga", 0.6667, 0.8333, 0.366], ["Ga", 0.5, 0.0, 0.366], ["Ga", 0.6667, 0.3333, 0.366], ["Ga", 0.8333, 0.6667, 0.366], ["Ga", 0.8333, 0.1667, 0.366], ["N", 0.1667, 0.6667, 0.3527], ["N", 0.3333, 1.0, 0.3527], ["N", 0.1667, 0.1667, 0.3527], ["N", 0.3333, 0.5, 0.3527], ["N", 0.5, 0.8333, 0.3527], ["N", 0.5, 0.3333, 0.3527], ["N", 0.6667, 0.6667, 0.3527], ["N", 0.8333, 1.0, 0.3527], ["N", 0.6667, 0.1667, 0.3527], ["N", 0.8333, 0.5, 0.3527], ["N", 0.0, 0.8333, 0.3527], ["N", 1.0, 0.3333, 0.3527], ["H", 0.3333, 1.0, 0.3316], ["H", 0.1667, 0.1667, 0.3316], ["H", 0.3333, 0.5, 0.3316], ["H", 0.5, 0.8333, 0.3316], ["H", 0.6667, 0.6667, 0.3316], ["H", 0.6667, 0.1667, 0.3316], ["H", 0.8333, 0.5, 0.3316], ["H", 0.0, 0.8333, 0.3316], ["H", 1.0, 0.3333, 0.3316], ["Ga", 0.9986, 0.5061, 0.0006], ["Ga", 0.1663, 0.8339, 0.9975], ["Ga", 0.995, 0.0016, 0.9992], ["Ga", 0.1713, 0.3325, 0.9992], ["Ga", 0.3248, 0.6592, 0.0002], ["Ga", 0.3308, 0.1647, 0.9999], ["Ga", 0.5049, 0.5003, 1.0], ["Ga", 0.6613, 0.8338, 0.9976], ["Ga", 0.5002, 0.0001, 0.9983], ["Ga", 0.6598, 0.3252, 0.0015], ["Ga", 0.8334, 0.6713, 0.0112], ["Ga", 0.8384, 0.1733, 0.9969], ["N", 0.164, 0.6707, 0.0138], ["N", 0.3329, 0.9986, 0.0124], ["N", 0.1629, 0.1636, 0.0134], ["N", 0.3372, 0.4989, 0.0133], ["N", 0.4945, 0.8299, 0.0123], ["N", 0.4964, 0.3299, 0.014], ["N", 0.6657, 0.6716, 0.0143], ["N", 0.8291, 0.0015, 0.0118], ["N", 0.6688, 0.1636, 0.0131], ["N", 0.8274, 0.4988, 0.0144], ["N", 0.0027, 0.8381, 0.0136], ["N", 0.0044, 0.339, 0.0122], ["Ga", 0.1669, 0.6681, 0.0536], ["Ga", 0.334, 0.9999, 0.0529], ["Ga", 0.1665, 0.1669, 0.0535], ["Ga", 0.3333, 0.4996, 0.0534], ["Ga", 0.499, 0.8332, 0.0527], ["Ga", 0.4988, 0.3324, 0.0538], ["Ga", 0.6628, 0.6676, 0.0548], ["Ga", 0.8323, 0.0006, 0.0525], ["Ga", 0.6671, 0.1648, 0.0533], ["Ga", 0.8327, 0.4969, 0.0551], ["Ga", 0.0048, 0.838, 0.0546], ["Ga", 0.0006, 0.3332, 0.0529], ["N", 0.0, 0.5, 0.0671], ["N", 0.1667, 0.8333, 0.0671], ["N", 0.0, 0.0, 0.0671], ["N", 0.1667, 0.3333, 0.0671], ["N", 0.3333, 0.6667, 0.0671], ["N", 0.3333, 0.1667, 0.0671], ["N", 0.5, 0.5, 0.0671], ["N", 0.6667, 0.8333, 0.0671], ["N", 0.5, 0.0, 0.0671], ["N", 0.6667, 0.3333, 0.0671], ["N", 0.8333, 0.6667, 0.0671], ["N", 0.8333, 0.1667, 0.0671], ["Ga", 0.0, 0.5, 0.1076], ["Ga", 0.1667, 0.8333, 0.1076], ["Ga", 0.0, 0.0, 0.1076], ["Ga", 0.1667, 0.3333, 0.1076], ["Ga", 0.3333, 0.6667, 0.1076], ["Ga", 0.3333, 0.1667, 0.1076], ["Ga", 0.5, 0.5, 0.1076], ["Ga", 0.6667, 0.8333, 0.1076], ["Ga", 0.5, 0.0, 0.1076], ["Ga", 0.6667, 0.3333, 0.1076], ["Ga", 0.8333, 0.6667, 0.1076], ["Ga", 0.8333, 0.1667, 0.1076], ["N", 0.1667, 0.6667, 0.1208], ["N", 0.3333, 1.0, 0.1208], ["N", 0.1667, 0.1667, 0.1208], ["N", 0.3333, 0.5, 0.1208], ["N", 0.5, 0.8333, 0.1208], ["N", 0.5, 0.3333, 0.1208], ["N", 0.6667, 0.6667, 0.1208], ["N", 0.8333, 1.0, 0.1208], ["N", 0.6667, 0.1667, 0.1208], ["N", 0.8333, 0.5, 0.1208], ["N", 0.0, 0.8333, 0.1208], ["N", 1.0, 0.3333, 0.1208], ["Ga", 0.1667, 0.6667, 0.1614], ["Ga", 0.3333, 1.0, 0.1614], ["Ga", 0.1667, 0.1667, 0.1614], ["Ga", 0.3333, 0.5, 0.1614], ["Ga", 0.5, 0.8333, 0.1614], ["Ga", 0.5, 0.3333, 0.1614], ["Ga", 0.6667, 0.6667, 0.1614], ["Ga", 0.8333, 1.0, 0.1614], ["Ga", 0.6667, 0.1667, 0.1614], ["Ga", 0.8333, 0.5, 0.1614], ["Ga", 0.0, 0.8333, 0.1614], ["Ga", 1.0, 0.3333, 0.1614], ["N", 0.0, 0.5, 0.1746], ["N", 0.1667, 0.8333, 0.1746], ["N", 0.0, 0.0, 0.1746], ["N", 0.1667, 0.3333, 0.1746], ["N", 0.3333, 0.6667, 0.1746], ["N", 0.3333, 0.1667, 0.1746], ["N", 0.5, 0.5, 0.1746], ["N", 0.6667, 0.8333, 0.1746], ["N", 0.5, 0.0, 0.1746], ["N", 0.6667, 0.3333, 0.1746], ["N", 0.8333, 0.6667, 0.1746], ["N", 0.8333, 0.1667, 0.1746], ["Ga", 0.0, 0.5, 0.2152], ["Ga", 0.1667, 0.8333, 0.2152], ["Ga", 0.0, 0.0, 0.2152], ["Ga", 0.1667, 0.3333, 0.2152], ["Ga", 0.3333, 0.6667, 0.2152], ["Ga", 0.3333, 0.1667, 0.2152], ["Ga", 0.5, 0.5, 0.2152], ["Ga", 0.6667, 0.8333, 0.2152], ["Ga", 0.5, 0.0, 0.2152], ["Ga", 0.6667, 0.3333, 0.2152], ["Ga", 0.8333, 0.6667, 0.2152], ["Ga", 0.8333, 0.1667, 0.2152], ["N", 0.1667, 0.6667, 0.2284], ["N", 0.3333, 1.0, 0.2284], ["N", 0.1667, 0.1667, 0.2284], ["N", 0.3333, 0.5, 0.2284], ["N", 0.5, 0.8333, 0.2284], ["N", 0.5, 0.3333, 0.2284], ["N", 0.6667, 0.6667, 0.2284], ["N", 0.8333, 1.0, 0.2284], ["N", 0.6667, 0.1667, 0.2284], ["N", 0.8333, 0.5, 0.2284], ["N", 0.0, 0.8333, 0.2284], ["N", 1.0, 0.3333, 0.2284], ["H", 0.3333, 1.0, 0.2496], ["H", 0.1667, 0.1667, 0.2496], ["H", 0.3333, 0.5, 0.2496], ["H", 0.5, 0.8333, 0.2496], ["H", 0.6667, 0.6667, 0.2496], ["H", 0.6667, 0.1667, 0.2496], ["H", 0.8333, 0.5, 0.2496], ["H", 0.0, 0.8333, 0.2496], ["H", 1.0, 0.3333, 0.2496], ["O", 0.3421, 0.2402, 0.7948], ["O", 0.3866, 0.6923, 0.7255], ["O", 0.193, 0.7904, 0.6158], ["Sn", 0.757, 0.7342, 0.8452], ["O", 0.1349, 0.7593, 0.7204], ["O", 0.742, 0.6395, 0.9091], ["O", 0.5124, 0.0017, 0.9602], ["La", 0.6852, 0.573, 0.6445], ["O", 0.5439, 0.9361, 0.7879], ["O", 0.6723, 0.3234, 0.9641], ["O", 0.6453, 0.8158, 0.9599], ["O", 0.2962, 0.8768, 0.9062], ["La", 0.7808, 0.9557, 0.7778], ["O", 0.1894, 0.9403, 0.8554], ["O", 0.1283, 0.3389, 0.8494], ["O", 0.4771, 0.3495, 0.6716], ["O", 0.5583, 0.8662, 0.677], ["O", 0.1458, 0.4729, 0.7657], ["O", 0.0036, 0.995, 0.6246], ["La", 0.6884, 0.4488, 0.8789], ["O", 0.1898, 0.3327, 0.9614], ["La", 0.3152, 0.5782, 0.8592], ["La", 0.0628, 0.7353, 0.8943], ["O", 0.6468, 0.8165, 0.6217], ["O", 0.8722, 0.218, 0.7724], ["La", 0.0545, 0.6784, 0.8211], ["La", 0.1788, 0.5024, 0.7113], ["O", 0.5083, 0.8727, 0.8529], ["O", 0.5459, 0.3098, 0.9111], ["La", 0.9351, 0.3503, 0.8622], ["La", 0.7661, 0.1806, 0.7163], ["O", 0.4572, 0.0938, 0.8293], ["Sn", 0.2585, 0.0738, 0.8216], ["O", 0.6443, 0.4247, 0.817], ["La", 0.0825, 0.43, 0.9388], ["O", 0.7723, 0.2124, 0.6686], ["La", 0.806, 0.0019, 0.6499], ["O", 0.2839, 0.7013, 0.8167], ["La", 0.0704, 0.8347, 0.6461], ["O", 0.5366, 0.1464, 0.7065], ["O", 0.9791, 0.528, 0.9636], ["Sn", 0.4555, 0.3951, 0.8236], ["La", 0.6858, 0.2261, 0.8036], ["O", 0.1094, 0.5964, 0.8626], ["La", 0.7252, 0.5841, 0.7726], ["O", 0.3552, 0.4897, 0.8099], ["La", 0.3842, 0.3737, 0.9322], ["O", 0.9846, 0.9853, 0.961], ["O", 0.9316, 0.425, 0.8125], ["La", 0.9481, 0.399, 0.6442], ["O", 0.3191, 0.1627, 0.9619], ["O", 0.729, 0.3608, 0.7633], ["O", 0.7927, 0.1215, 0.8317], ["La", 0.7798, 0.5396, 0.9477], ["O", 0.8114, 0.7769, 0.8065], ["O", 0.353, 0.2477, 0.8526], ["O", 0.3209, 0.9075, 0.6657], ["La", 0.4224, 0.7977, 0.9344], ["La", 0.4032, 0.0869, 0.8834], ["La", 0.1102, 0.2802, 0.7991], ["O", 0.71, 0.9676, 0.7344], ["O", 0.6668, 0.1934, 0.8751], ["La", 0.6866, 0.1783, 0.9319], ["O", 0.0164, 0.9077, 0.9093], ["O", 0.6932, 0.3593, 0.6222], ["O", 0.9724, 0.6313, 0.773], ["O", 0.2934, 0.527, 0.9063], ["La", 0.0734, 0.107, 0.8714], ["O", 0.0395, 0.0884, 0.7607], ["Sn", 0.4177, 0.9031, 0.8194], ["O", 0.5243, 0.0047, 0.6195], ["La", 0.096, 0.8839, 0.7557], ["O", 0.7981, 0.8981, 0.8675], ["O", 0.6418, 0.5235, 0.7248], ["O", 0.8706, 0.6893, 0.6176], ["O", 0.8721, 0.7873, 0.7417], ["Sn", 0.1568, 0.0097, 0.9412], ["La", 0.4602, 0.3018, 0.719], ["Sn", 0.7019, 0.0242, 0.868], ["O", 0.8639, 0.2024, 0.9591], ["O", 0.2364, 0.9096, 0.7978], ["La", 0.6424, 0.7552, 0.7142], ["O", 0.0778, 0.077, 0.8221], ["La", 0.3782, 0.8999, 0.7088], ["O", 0.8857, 0.6652, 0.8556], ["Sn", 0.0948, 0.1407, 0.7217], ["O", 0.5532, 0.5052, 0.9637], ["O", 0.6027, 0.7068, 0.7655], ["Sn", 0.943, 0.4316, 0.7671], ["La", 0.4132, 0.7883, 0.6396], ["O", 0.2421, 0.1484, 0.9084], ["O", 0.9348, 0.5866, 0.665], ["O", 0.4622, 0.4958, 0.6198], ["La", 0.8905, 0.6183, 0.7092], ["O", 0.8859, 0.1905, 0.618], ["O", 0.7923, 0.7484, 0.6776], ["La", 0.2891, 0.327, 0.6466], ["O", 0.1498, 0.8429, 0.9593], ["O", 0.9419, 0.4276, 0.7236], ["La", 0.3857, 0.6617, 0.7747], ["O", 0.2809, 0.6266, 0.9633], ["O", 0.9585, 0.1241, 0.6942], ["La", 0.7957, 0.8794, 0.924], ["O", 0.9025, 0.1565, 0.8899], ["O", 0.5626, 0.5714, 0.8524], ["O", 0.6306, 0.95, 0.9069], ["O", 0.2533, 0.3355, 0.7175], ["O", 0.1754, 0.4557, 0.6649], ["O", 0.3407, 0.1711, 0.6227], ["La", 0.5316, 0.1662, 0.6516], ["O", 0.8817, 0.4638, 0.9061], ["O", 0.155, 0.4927, 0.6042], ["O", 0.2216, 0.0613, 0.7194]]}, "definitions": "The barrier for holes is the channel's valence edge less the insulator's, and that for electrons is the insulator's conduction edge less the channel's. By our own rule, the glass's valence edge passes over one filled level for every 20 anions, which in oxides usually puts it 0.2 to 0.7 eV under the highest, and with nitrogen can put it further. Its conduction edge passes over up to as many empty levels that are spread over fewer than ten atoms.", "run_times": ["r²SCAN and HSE06 on the channel's crystal (4 atoms): 11 s on 16 vCPUs (Intel Xeon).", "melt, quench and vibrations of the glass with PET-MAD, 6 runs (91 atoms): 1,310 to 1,636 s each on 4 vCPUs (AMD EPYC).", "r²SCAN relaxation of the glass in the DFT code, 6 runs (91 atoms): 396 to 929 s each on 16 vCPUs (Intel Xeon).", "levels of the glass in the DFT code, once with HSE06 and twice with dielectric-dependent PBE0, 6 runs (91 atoms): 290 to 1,377 s each on 16 vCPUs (Intel Xeon).", "melt and quench of the insulator on the channel with PET-MAD, 10 runs (281 atoms): 1,137 to 1,614 s each on 16 vCPUs (AMD EPYC).", "r²SCAN relaxation of the stack in the DFT code, 10 runs (371 atoms): 678 to 2,433 s each on 16 vCPUs (AMD EPYC, Intel Xeon)."]}